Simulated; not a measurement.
{"material": "amorphous Ge₄₀Sb₉Te₅₁", "family": "selector and phase-change alloys", "design": {"base": "Te", "second": "Ge", "second_percent": 40, "third": "Sb", "third_percent": 9, "fourth": null, "fourth_percent": 0}, "nominal_atomic_percent": {"Ge": 40.0, "Sb": 9.0, "Te": 51.0}, "method": "One cell of this glass, which learned potentials quenched from the melt and DFT then relaxed. One cell's values scatter about the glass's. The melts were cooled under a load, which was chosen to bring six trial glasses near their measured densities. So fast a quench leaves more disorder than a real glass has, and the composition may really crystallise or unmix. VASP then calculated the cells in r²SCAN+rVV10 at one k-point, without spin. A cell counts as relaxed if no force is over 0.15 eV/Å. A learned potential proposes how the ions follow a strain or a field, and directions in which it slides are pinned. That can leave one cell's modulus a fifth too high. The moduli are Voigt's averages, an upper bound. Neighbours are counted within 0.4 Å of the sum of their covalent radii but not across four-membered rings, and their means are over the atoms. The mean bond length averages each kind of bond's median. The formation energy is from the elements' crystals and molecules, whose runs had their own cutoff and k-meshes, with no correction. The electrons' responses are plain r²SCAN's. The spectrum is of independent electrons on a finer mesh, with the empty bands raised by HSE06's shift. Tauc's line is fitted where α is 100,000 to 400,000 per cm. The index is at 1550 nm, from that spectrum alone. The index leaves out the defects' absorption, below the Tauc gap or under 0.25 eV in r²SCAN. A nearly gapless cell's index can be a fifth from the others'.", "check_against_measurements": {"summary": "Against measurements on chalcogenide films and glasses, this method's mean error, and its root-mean-square error in a change, were: density 3% low and 4% (32 cases, and 1 with no value); Young's modulus 14% low and 20% (32 cases); index 7% high and 11% (18 cases); dielectric constant κ 4% high and 24% (8 cases, and 2 with no value); Tauc gap 22% low and 29% (27 cases). Over amorphous materials of all sorts, they were 1% high and 2% for 50 bond lengths, and 1% high and 13% for 53 coordination numbers. Between like materials the Tauc gap did no better than predicting no change. There were too few cases to judge dielectric constant κ. No formation energy or thermal conductivity was compared.", "properties": {"density": {"bar": "met", "least_change_taken_as_resolved": "10%"}, "Young's modulus": {"bar": "missed, with an error in a change of 20%, against a bar of 13% and 44% for predicting no change", "least_change_taken_as_resolved": "22%"}, "refractive index": {"bar": "missed, with an error in a change of 11%, against a bar of 3.5% and 22% for predicting no change", "least_change_taken_as_resolved": "13%"}, "mean bond length": {"bar": "missed, with an error in a change of 2.7% among films, against a bar of 2% and 22% for predicting no change", "least_change_taken_as_resolved": "4%"}, "mean coordination number": {"bar": "missed, with an error in a change of 13% (15% among films), against a bar of 10% and 69% for predicting no change", "least_change_taken_as_resolved": "17%"}}, "failed": {"Tauc gap, between like materials": "an error in a change of 29%, against a bar of 9% and 24% for predicting no change"}}, "atoms_in_the_cell": {"Ge": 39, "Sb": 8, "Te": 50}, "density_g_per_cm3": 5.679, "youngs_modulus_gpa": 30.374, "mean_coordination": 2.948, "mean_bond_length_angstrom": 2.742, "formation_energy_ev_per_atom": 0.047, "bulk_modulus_gpa": 25.559, "shear_modulus_gpa": 11.665, "failures": [], "structure_from_the_learned_potential": {"cubic_cell_side_angstrom": 14.349, "positions_angstrom": {"Ge": [[4.842, 8.715, 5.161], [5.174, 10.41, 1.821], [5.228, 6.839, 1.759], [4.447, 10.367, 10.638], [5.505, 12.742, 2.445], [3.804, 13.778, 8.071], [6.765, 1.099, 5.098], [2.654, 0.5, 5.952], [6.936, 10.431, 10.355], [9.906, 12.322, 0.378], [13.798, 10.952, 0.835], [6.296, 2.957, 0.78], [4.194, 11.308, 8.353], [10.958, 9.075, 2.884], [8.614, 12.047, 3.964], [14.128, 10.522, 8.121], [2.405, 3.638, 13.244], [2.081, 7.94, 8.666], [7.505, 1.439, 2.539], [0.457, 5.45, 1.717], [9.939, 4.591, 8.672], [9.484, 10.334, 13.006], [11.413, 11.681, 5.91], [2.781, 9.667, 1.979], [4.043, 2.283, 2.21], [2.275, 1.602, 11.648], [12.333, 13.727, 9.683], [12.779, 0.951, 5.655], [5.4, 3.432, 11.146], [0.749, 6.949, 5.277], [1.586, 13.778, 3.835], [4.836, 4.164, 13.436], [6.476, 7.538, 8.649], [12.16, 7.358, 8.159], [11.157, 3.529, 5.187], [12.59, 13.112, 12.149], [0.153, 0.1, 8.57], [2.143, 14.005, 9.942], [13.294, 1.545, 14.199]], "Sb": [[6.989, 1.332, 11.285], [3.528, 11.539, 12.856], [9.76, 4.792, 1.651], [8.26, 6.214, 5.259], [8.312, 5.89, 12.286], [8.725, 13.289, 8.426], [13.909, 4.855, 10.506], [12.336, 7.307, 13.789]], "Te": [[8.747, 8.635, 10.819], [8.475, 3.156, 13.345], [13.109, 8.645, 5.905], [12.183, 10.519, 12.574], [1.866, 9.39, 13.88], [10.975, 5.998, 3.979], [1.099, 11.127, 3.409], [7.517, 13.649, 0.938], [1.105, 11.652, 10.451], [6.64, 4.791, 2.71], [1.864, 5.756, 7.338], [14.263, 12.896, 6.431], [4.293, 2.41, 4.94], [0.354, 13.614, 13.663], [13.695, 0.73, 3.169], [3.272, 3.182, 9.684], [4.003, 7.798, 10.408], [12.447, 4.621, 0.433], [13.71, 2.136, 11.418], [2.49, 9.895, 6.917], [9.738, 8.057, 0.45], [10.773, 0.193, 13.462], [6.186, 0.626, 8.351], [11.284, 5.905, 11.089], [0.075, 4.642, 4.236], [12.42, 4.691, 7.482], [5.684, 6.683, 13.416], [9.811, 13.928, 5.547], [13.523, 8.323, 1.953], [6.658, 10.564, 7.688], [8.173, 12.524, 11.273], [6.004, 10.414, 13.768], [10.357, 1.098, 9.351], [14.239, 8.274, 9.994], [10.071, 2.103, 2.571], [6.825, 8.713, 2.916], [1.48, 2.836, 1.214], [11.364, 11.394, 8.705], [4.767, 0.53, 12.76], [3.31, 14.058, 1.694], [11.457, 11.813, 2.449], [9.335, 9.918, 5.437], [2.865, 7.44, 3.499], [7.028, 5.035, 9.846], [8.577, 3.56, 6.214], [0.717, 2.165, 6.941], [5.395, 6.386, 6.393], [9.291, 7.158, 7.708], [1.141, 5.86, 12.693], [5.866, 12.799, 4.98]]}}, "structure_relaxed_by_dft": {"cubic_cell_side_angstrom": 14.388, "positions_angstrom": {"Ge": [[4.677, 8.577, 5.132], [4.868, 10.362, 1.79], [5.239, 6.858, 1.785], [4.437, 10.491, 10.568], [5.469, 12.691, 2.399], [3.826, 13.791, 8.062], [6.712, 1.099, 5.134], [2.763, 0.487, 5.926], [6.966, 10.546, 10.311], [10.208, 12.31, 0.241], [13.98, 11.086, 0.928], [6.259, 2.913, 0.613], [4.231, 11.305, 8.221], [11.074, 9.06, 2.911], [8.628, 12.017, 3.9], [14.107, 10.562, 8.133], [2.371, 3.828, 13.258], [1.968, 8.018, 8.813], [7.481, 1.477, 2.53], [0.481, 5.375, 1.824], [9.979, 4.461, 8.777], [9.23, 10.437, 12.976], [11.429, 11.685, 5.882], [2.502, 9.329, 1.978], [4.082, 2.294, 2.203], [2.213, 1.684, 11.828], [12.428, 13.82, 9.635], [12.901, 0.967, 5.77], [5.342, 3.545, 11.263], [0.87, 6.564, 5.406], [1.607, 13.78, 3.884], [4.775, 4.373, 13.545], [6.532, 7.624, 8.677], [12.27, 7.263, 8.035], [11.141, 3.371, 5.126], [12.628, 13.241, 12.11], [0.337, 0.038, 8.66], [2.331, 13.986, 10.115], [13.353, 1.523, 14.241]], "Sb": [[7.06, 1.533, 11.446], [3.527, 11.713, 12.778], [9.766, 4.91, 1.64], [8.247, 6.181, 5.264], [8.295, 6.029, 12.239], [8.696, 13.411, 8.366], [13.998, 5.002, 10.525], [12.461, 7.367, 13.8]], "Te": [[8.825, 8.762, 10.761], [8.542, 3.266, 13.315], [13.435, 8.455, 5.792], [12.037, 10.738, 12.762], [1.737, 9.725, 13.738], [11.0, 5.898, 4.046], [1.107, 11.173, 3.474], [7.67, 13.632, 1.121], [1.086, 11.613, 10.36], [6.74, 4.821, 2.637], [1.82, 5.686, 7.705], [14.342, 12.922, 6.487], [4.258, 2.495, 4.953], [0.406, 13.686, 13.546], [13.82, 0.792, 3.256], [3.289, 3.132, 9.75], [4.019, 7.894, 10.416], [12.512, 4.69, 0.433], [13.778, 2.282, 11.491], [2.429, 9.848, 6.918], [9.845, 8.076, 0.473], [10.876, 0.319, 13.455], [6.161, 0.729, 8.216], [11.236, 5.724, 11.089], [0.03, 4.344, 4.301], [12.39, 4.533, 7.484], [5.702, 6.858, 13.481], [9.774, 13.918, 5.55], [13.674, 8.398, 1.873], [6.745, 10.593, 7.647], [8.22, 12.601, 11.328], [5.922, 10.486, 13.801], [10.452, 1.157, 9.306], [14.106, 8.345, 10.102], [10.076, 2.117, 2.464], [6.71, 8.814, 2.93], [1.553, 2.86, 1.217], [11.366, 11.518, 8.731], [4.976, 0.697, 13.125], [3.292, 14.127, 1.736], [11.444, 11.825, 2.55], [9.371, 9.895, 5.472], [2.948, 6.857, 3.734], [6.977, 5.095, 9.858], [8.53, 3.472, 6.108], [0.831, 2.112, 6.974], [5.411, 6.384, 6.521], [9.336, 7.03, 7.74], [1.111, 6.106, 12.723], [5.833, 12.785, 4.932]]}}, "run_times": ["melt and quench on a learned NEP in LAMMPS, and an anneal on PET-MAD-S 1.6, 6 runs (97 to 103 atoms): 737 to 2,039 s each on 4 vCPUs (AMD EPYC, Intel Xeon).", "r²SCAN+rVV10 relaxation in VASP, 5 runs (97 to 103 atoms): 623 to 1,042 s each on 16 vCPUs (AMD EPYC).", "r²SCAN response to a field in VASP, 3 runs (97 to 103 atoms): 2,042 to 6,741 s each on 16 vCPUs (AMD EPYC, Intel Xeon).", "r²SCAN+rVV10 force constants in VASP, 3 runs (97 to 103 atoms): 425 to 990 s each on 16 vCPUs (AMD EPYC, Intel Xeon).", "r²SCAN+rVV10 elastic constants in VASP, 5 runs (97 to 103 atoms): 747 to 1,924 s each on 16 vCPUs (AMD EPYC, Intel Xeon).", "HSE06 levels in VASP, 3 runs (97 to 103 atoms): 165 to 223 s each on 16 vCPUs (AMD EPYC).", "r²SCAN optical spectrum in VASP, 3 runs (97 to 103 atoms): 357 to 1,024 s each on 16 vCPUs (AMD EPYC, Intel Xeon)."]}